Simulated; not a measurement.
{"formula": "Bi2MgS4", "space_group": "C2/m", "property": "Seebeck coefficient against doping and temperature", "of": {"carriers": "electrons"}, "method": {"name": "Boltzmann equation at a constant relaxation time, on r²SCAN's bands with spin–orbit coupling", "program": "The DFT code and BoltzTraP2 26.3.1", "known_error": "In our only tests with gaps over 1 eV in r²SCAN, on three oxides and TiCoSb, whose gaps reach 2.2 eV, it fell short of all 14 measured coefficients, typically by a third. Our checks add no k-points between the lines that a note describes, so a value can occasionally be off by several times what they show, above all where many bands cross near an edge, as in a supercell."}, "notes": ["Each mass is that of one parabolic band with as many electrons and the same conductivity or Seebeck coefficient.", "While one sign of carrier conducts, the coefficient depends on how the relaxation time changes with energy, and not on its length. The second set of values has scattering in proportion to the density of states, which in doped crystals missed measurements by more, nearly always falling short, and sometimes had the wrong sign.", "The highest power factor is sought among the dopings of 10¹⁷ to 10²¹ per cm³ that give the coefficient the carriers' own sign, and leave the Fermi level within 0.5 eV of the gap.", "Doping only moves the Fermi level in the static crystal's bands, which is crude at 10²¹ per cm³. Phonon drag and polarons are left out, and whether the crystal can be so doped or so heated isn't calculated.", "The remaining notes are on the crystal's structure and ground state.", "Without spin–orbit coupling, the gap in r²SCAN of a compound of Pb, Bi or Po can be far wider than the real one, as it is in PbTe and Bi₂Te₃.", "With spin–orbit coupling a gap in r²SCAN is usually too narrow, so it needn't be nearer the real one than the gap without."], "caution": "Some of these results are doubtful; see the notes after them.", "structure": {"cell": {"a": 12.774, "b": 3.919, "c": 15.033, "beta": 114.83}, "sites": [["Bi", "4i", 0.222, 0, 0.37], ["Bi", "4i", 0.3532, 0, 0.1367], ["Mg", "2a", 0, 0, 0], ["Mg", "2c", 0, 0, 0.5], ["S", "4i", 0.0099, 0, 0.1717], ["S", "4i", 0.1659, 0, 0.6766], ["S", "4i", 0.3441, 0, 0.9605], ["S", "4i", 0.3936, 0, 0.5476]], "relaxed_in": "r²SCAN", "starting_structure": "a calculated one from the Open Quantum Materials Database"}, "values": {"net_doping_per_cm3": [1e+18, 1e+19, 1e+20, 1e+21], "seebeck_coefficient_microvolt_per_K": {"300 K": [-562, -364, -169, -10], "600 K": [-617, -418, -220, -48], "900 K": [-652, -455, -258, -84]}, "seebeck_coefficient_with_scattering_by_density_of_states_microvolt_per_K": {"300 K": [-530, -334, -150, 5], "600 K": [-597, -399, -202, -13], "900 K": [-629, -431, -233, -38]}, "seebeck_coefficient_by_axis_microvolt_per_K": {"best conducting": {"300 K": [-567, -369, -174, -11], "600 K": [-623, -424, -226, -42], "900 K": [-654, -457, -258, -71]}, "second": {"300 K": [-550, -352, -154, -2], "600 K": [-598, -399, -200, -68], "900 K": [-644, -447, -251, -115]}, "third": {"300 K": [-553, -355, -163, -2], "600 K": [-609, -410, -212, -90], "900 K": [-655, -466, -272, -144]}}, "conductivity_over_relaxation_time_1e18_per_ohm_m_s": {"300 K": [0.035, 0.34, 3.3, 15], "600 K": [0.027, 0.27, 2.6, 15], "900 K": [0.022, 0.22, 2.1, 14]}, "conductivity_over_relaxation_time_by_axis_1e18_per_ohm_m_s": {"best conducting": {"300 K": [0.073, 0.73, 7.0, 38], "600 K": [0.06, 0.6, 5.8, 35], "900 K": [0.049, 0.49, 4.7, 31]}, "second": {"300 K": [0.025, 0.25, 2.2, 5.3], "600 K": [0.017, 0.17, 1.6, 6.7], "900 K": [0.013, 0.13, 1.2, 7.4]}, "third": {"300 K": [0.0062, 0.062, 0.56, 1.5], "600 K": [0.0045, 0.045, 0.42, 2.1], "900 K": [0.0036, 0.036, 0.34, 2.5]}}, "undoped_seebeck_coefficient_microvolt_per_K": {"900 K": -288}, "undoped_seebeck_coefficient_with_scattering_by_density_of_states_microvolt_per_K": {"900 K": -490}, "undoped_seebeck_coefficient_by_axis_microvolt_per_K": {"best conducting": {"900 K": -469}, "second": {"900 K": 186}, "third": {"900 K": -134}}, "undoped_conductivity_over_relaxation_time_1e18_per_ohm_m_s": {"900 K": 0.0012}, "undoped_conductivity_over_relaxation_time_by_axis_1e18_per_ohm_m_s": {"best conducting": {"900 K": 0.0024}, "second": {"900 K": 0.00075}, "third": {"900 K": 0.00052}}, "undoped_carriers_of_each_sign_per_cm3": {"900 K": 3.8e+16}, "fermi_level_above_the_conduction_band_bottom_eV": {"300 K": [-0.11, -0.05, 0.02, 0.21], "600 K": [-0.27, -0.15, -0.02, 0.2], "900 K": [-0.45, -0.27, -0.08, 0.18]}, "conductivity_mass_in_electron_masses": {"300 K": [0.81, 0.82, 0.86, 1.9], "600 K": [1.0, 1.0, 1.1, 1.9], "900 K": [1.3, 1.3, 1.4, 2.1]}, "seebeck_mass_in_electron_masses": {"300 K": [1.7, 1.7, 1.6, 0.33], "600 K": [1.3, 1.3, 1.2, 0.81], "900 K": [1.2, 1.2, 1.1, 0.98]}, "highest_power_factor_over_relaxation_time_1e10_W_per_m_K2_s": {"300 K": 9.3, "600 K": 13, "900 K": 16}, "doping_at_that_power_factor_per_cm3": {"300 K": 9e+19, "600 K": 1e+20, "900 K": 2e+20}, "seebeck_coefficient_at_that_power_factor_microvolt_per_K": {"300 K": -178, "600 K": -187, "900 K": -186}, "gap_of_these_bands_eV": 1.45}, "ground_state": {"method": "r²SCAN", "program": "dft", "energy_above_hull_meV_per_atom": 0, "magnetic_order": "none"}, "notes_on_the_results": {"notes": ["The bands have a gap of 1.45 eV, against a gap of 1.98 eV without spin–orbit coupling.", "The sums count the calculated bands' states within 1.2 eV of the band edges, with BoltzTraP2's limit on the Fermi function's argument (fd._FD_XMAX) set to 60. For the second set, our script finds the mean squared velocity at each energy in bins of 0.005 meV, on up to eight randomly shifted k-meshes.", "BoltzTraP2 interpolated the bands from 2,286 k-points that symmetry leaves distinct, and misses further points near the edges by about 1 meV. The crystal's lattice planes lie up to 13.6 Å apart, so each k-point near a band edge was put on a line of 16 across the zone, at right angles to those planes. As a check, the sums were repeated with lines of half as many, and with a Fourier series that is smoother from one line to the next, each time with other random shifts. That changes the given tables of Seebeck coefficients and conductivities by 1% or less, with a coefficient's size taken as at least 86 μV/K and at most 500.", "The undoped values hang on the gap, and the coefficient above all on the assumption that electrons and holes have the same relaxation time. At 900 K they hold only for a perfect crystal, since a real one's defects can outnumber so few carriers. At 300 and 600 K so few carriers cross the gap that they aren't given.", "The values without an axis are for grains of all orientations side by side. In so low a symmetry the axes are the conductivity's principal ones, which are found anew at each doping and temperature. It can conduct under 5% as well along the third as it does at best, so the coefficient there is of little use, and a few carriers of the other sign can set it."]}, "run_times": {"this_property": ["r²SCAN+SOC single point with band energies, 3 runs (14 atoms, 36 k-points): from 22 s (bands at 43 k-points) to 58 s (bands at 145 k-points) on 16 vCPUs (AMD EPYC), summing to 2.1 min.", "r²SCAN+SOC single point with band energies, 9 runs (14 atoms, 36 k-points): from 62 s (bands at 227 k-points) to 2.8 min (bands at 226 k-points) on 16 vCPUs (Intel Xeon), summing to 17 min.", "BoltzTraP2, band interpolation and Boltzmann transport, 3 runs (14 atoms, 13 bands): from 11 s (1,150 irreducible k-points) to 47 s (2,286 irreducible k-points) on 4 vCPUs (AMD EPYC), summing to 1.7 min.", "Together these used 5.3 vCPU-hours."]}}